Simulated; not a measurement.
{"formula": "YRh2Sn", "space_group": "Fm-3m", "property": "magnetocrystalline anisotropy and orbital moments", "method": {"name": "r²SCAN with spin–orbit coupling, by second variation with a local stand-in for r²SCAN's exchange–correlation kernel in the spins' response", "program": "dft", "known_error": "We haven't tested its orbital moments against measurements."}, "notes": ["Orbital moments are means over a site's atoms, within atomic spheres, in second variation, and positive where parallel to the atom's spin.", "The finest k-mesh has 512 points, with 52 empty bands and a smearing of 0.1 eV.", "The remaining notes are on the crystal's structure and ground state.", "The magnetic orders were compared without spin–orbit coupling, which is strong on Rh, and can change which is lowest."], "caution": "The crystal's structure or ground state is in some doubt; see the notes after the results.", "structure": {"cell": {"a": 6.613}, "sites": [["Y", "4a", 0, 0, 0], ["Rh", "8c", 0.25, 0.25, 0.25], ["Sn", "4b", 0.5, 0.5, 0.5]], "relaxed_in": "r²SCAN", "starting_structure": "a calculated one from the Materials Project"}, "values": {"anisotropy_constant_MJ_per_m3": null, "spin_magnetisation_T": 0.13, "orbital_moments_μB": {"spins along a": {"Rh": 0.025}}}, "ground_state": {"method": "r²SCAN", "program": "dft", "energy_above_hull_meV_per_atom": 4, "magnetic_order": "ferromagnetic"}, "notes_on_the_results": {"notes": ["Spin–orbit coupling is added to the collinear state by second variation. In r²SCAN the spin moments within atomic spheres are Rh 0.38, Sn 0.03 μB.", "The crystal and its order are cubic, so to second order in the coupling no direction is favoured. The fourth-order constant that is left isn't calculated. In a metal it is usually some hundredths of a MJ/m³, but can be much more where an atom has a large orbital moment.", "The remaining notes are on the crystal's structure and ground state.", "DFT often gives a metal weak moments that the real one lacks, so this one's may not be real."]}, "run_times": {"this_property": ["r²SCAN single point with force-theorem magnetic anisotropy (4 atoms, 8×8×8 k-mesh, spin-polarised): 17 s on 4 vCPUs (AMD EPYC)."]}}